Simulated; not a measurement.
{"material": "amorphous SiO₂/largely crystalline HfO₂ with an oxide layer of 75% Ba and 25% Ag", "family": "dipole layers between amorphous silica and largely crystalline hafnia", "design": {"dopant": "Ba", "codopant": "Ag", "share": 25}, "added_cations_1e14_per_cm2": {"Ag": 1.81, "Ba": 5.44}, "method": "Learned potentials made this structure. NEP89 quenched the two films, and PET-MAD relaxed them, and then, with every mass set to 25 u, melted the middle of the stack at 5000 K, held it at 3200 K for 4.5 ps, cooled it to 1400 K in 9 ps and then to 100 K, and relaxed it. r²SCAN at 500 eV (PAW, Γ point, dipole correction) then relaxed it for up to 12 steps, towards 0.12 eV/Å. Atoms tagged 0 stayed where the potentials put them, and those tagged 2 moved as one body. The undoped stacks' and crystalline oxides' values were calculated beforehand in the DFT code, with the same PAW files. A threshold shift is the vacuum step of a blank, which is the same stack with a layer of HfO₂, less this stack's.", "check_against_measurements": "This method missed its check: for six elements, differences between mean shifts were 0.32 V off, where 0.25 was allowed and predicting no change gives 0.44. That supports a large change's direction, and not its size. The other quantities are unchecked. No measured shift was compared for Ag. No measured shift was compared for Ba.", "limits": "There is no silicon channel, gate metal or fixed charge, and the layer was put at the interface by hand. The potentials have no explicit long-range electrostatics. PET-MAD's energies favour large dipoles more than r²SCAN's do, so it probably exaggerates differences between layers. The slab's free faces can set its gap. The melt's height is fixed by an assumed volume for each oxide, which the added thickness mostly repeats.", "note": "This is one small glass. Its step scatters from glass to glass by 0.6 to 1.2 V, depending on the layer, so only the mean of many is a prediction. A state's shares are as the DFT code divides it among the atoms, and another division would give other shares.", "zero_of_the_shifts": "The blank only adds HfO₂ to HfO₂, which should shift nothing, yet its vacuum step lies 0.26 ± 0.05 V from that of the stack with no layer, for an unknown cause. So the zero of these shifts is unsure by about that much, and those from the blank were mostly more negative than the measured ones.", "threshold_shift_of_all_cells_V": {"mean": -1.365, "standard_error": 0.095, "cells": 126, "mean_from_the_stack_with_no_layer": -1.102}, "r2SCAN": {"vacuum_step_hafnia_less_silica_eV": -0.26, "slab_gap_eV": 3.158, "highest_filled_state_shares": {"Si": 0.01, "O": 0.52, "Hf": 0.02, "Ba": 0.01, "Ag": 0.44}, "lowest_empty_state_shares": {"Si": 0.08, "O": 0.5, "Hf": 0.0, "Ba": 0.01, "Ag": 0.41}, "threshold_shift_V": -1.346, "largest_force_left_eV_per_angstrom": 0.112, "dopants": {"Ag": {"effective_coordination_number": 2.27, "oxygen_bond_angstrom": 2.236, "share_of_its_oxygens_on_Si": 0.8, "share_of_its_oxygens_on_Hf": 0.2}, "Ba": {"effective_coordination_number": 5.87, "oxygen_bond_angstrom": 2.694, "share_of_its_oxygens_on_Si": 0.45, "share_of_its_oxygens_on_Hf": 0.62}}, "Si_O_Si_bridges": 44, "oxygens_on_one_Si": 8, "O_O_bonds": 0}, "structure_from_the_learned_potentials": {"cell_angstrom": [10.5, 10.5, 30.0], "elements": "Si Si O O Si O O Si O Si Si Si O O O O Si Si O O O O Si O O O O O Si O Si O O O O O Si O Si O Si O O O O O O O O O Si O Si Si Si Si O Si O O O O O Si Si O O O O O O Si O Hf O Hf O O O O O O O O O Hf O Hf Hf O O O O O O Hf Hf O Hf Hf O O O O O O Hf Hf O Hf Hf Hf O O Hf O Hf O O Hf O Hf O O Hf Hf O Hf O O O O O O Hf O O O O Hf O Hf O O Ba Ba O Ba O O Ag Ba Ba O O O Ba Ag O", "tags": "011000010001101000101101010110100101011010111000000101110001111011010101222121111121211212211212111121122221112122212222222212112221112211221111111111111111111", "positions_angstrom": [[4.136, 7.156, 6.615], [9.248, 7.422, 14.348], [7.951, 7.173, 15.316], [8.192, 3.64, 8.933], [0.783, 10.255, 6.267], [3.46, 0.611, 9.299], [5.888, 6.121, 8.833], [4.205, 7.12, 12.363], [10.328, 5.417, 8.212], [1.398, 2.364, 6.76], [1.23, 7.497, 6.186], [9.181, 2.312, 12.105], [9.097, 6.546, 12.943], [1.045, 3.868, 6.336], [3.538, 2.45, 10.884], [9.166, 0.664, 9.132], [3.33, 0.616, 7.691], [4.938, 7.411, 9.23], [10.39, 6.89, 15.361], [4.761, 0.127, 7.152], [5.806, 0.137, 12.927], [7.698, 2.442, 11.34], [5.347, 4.935, 7.811], [3.287, 10.472, 11.797], [4.253, 4.158, 8.72], [4.36, 8.497, 13.2], [7.31, 9.97, 7.368], [1.606, 6.623, 9.883], [9.485, 5.967, 11.47], [4.71, 5.647, 6.496], [7.45, 3.765, 10.412], [0.608, 2.029, 8.141], [0.932, 1.259, 5.631], [1.227, 0.792, 10.405], [3.703, 7.352, 8.174], [3.161, 4.834, 10.975], [5.804, 9.42, 7.436], [5.828, 3.901, 10.621], [2.045, 0.694, 14.634], [8.168, 1.87, 6.986], [0.024, 1.529, 9.598], [9.794, 10.191, 6.863], [2.029, 2.233, 14.191], [9.213, 8.927, 13.767], [2.566, 6.776, 12.432], [0.265, 6.257, 5.742], [1.03, 7.616, 7.815], [5.348, 8.243, 6.368], [2.071, 10.156, 7.285], [5.714, 8.797, 8.94], [7.937, 3.423, 7.36], [10.105, 2.59, 10.75], [8.584, 0.428, 7.61], [2.818, 1.004, 10.685], [4.209, 3.809, 10.308], [1.959, 5.87, 11.24], [6.418, 3.913, 7.183], [10.377, 4.962, 6.649], [2.784, 7.264, 5.758], [4.502, 7.423, 10.762], [3.603, 0.149, 14.365], [8.219, 5.006, 11.132], [9.28, 0.753, 12.578], [0.256, 6.779, 8.98], [4.307, 10.115, 13.007], [9.29, 3.348, 13.291], [2.973, 2.084, 7.062], [9.623, 7.002, 10.166], [0.846, 8.879, 5.416], [0.479, 5.294, 11.719], [8.918, 4.305, 6.405], [9.808, 10.444, 13.913], [3.629, 0.364, 24.52], [10.249, 7.362, 23.057], [6.115, 2.113, 22.757], [8.796, 5.621, 20.378], [6.113, 5.612, 22.764], [1.755, 9.263, 19.401], [4.659, 9.076, 18.941], [4.707, 3.843, 20.987], [4.9, 7.413, 20.893], [1.648, 1.889, 19.515], [0.864, 9.111, 22.764], [7.629, 4.069, 20.338], [0.861, 5.613, 22.77], [1.047, 7.388, 19.089], [1.355, 3.659, 17.021], [2.336, 2.113, 24.149], [9.07, 6.283, 17.012], [8.877, 3.861, 24.525], [8.838, 2.118, 22.561], [4.466, 2.072, 18.818], [9.614, 0.302, 20.773], [3.591, 2.12, 22.565], [7.6, 7.306, 20.669], [10.248, 3.862, 23.054], [3.365, 2.303, 20.403], [2.304, 6.821, 17.629], [4.176, 6.374, 17.023], [5.72, 0.396, 18.915], [6.114, 9.112, 22.762], [9.771, 8.296, 18.49], [10.129, 3.925, 20.908], [3.589, 9.11, 22.568], [3.627, 3.862, 24.523], [8.835, 5.611, 22.568], [2.335, 5.611, 24.154], [3.4, 8.991, 20.462], [7.644, 6.204, 18.412], [8.875, 8.92, 20.336], [2.335, 9.111, 24.152], [8.722, 2.264, 20.453], [8.878, 0.365, 24.515], [8.876, 7.362, 24.527], [7.584, 9.111, 24.15], [10.18, 7.357, 20.894], [10.252, 0.363, 23.048], [6.436, 3.861, 24.575], [3.586, 5.611, 22.567], [7.586, 2.113, 24.145], [3.626, 7.361, 24.522], [5.002, 0.363, 23.05], [6.438, 0.364, 24.575], [1.186, 3.861, 24.581], [3.758, 5.575, 20.495], [7.584, 5.611, 24.152], [6.047, 0.864, 17.069], [0.747, 3.615, 18.833], [1.189, 0.363, 24.575], [1.186, 7.364, 24.584], [6.436, 7.363, 24.577], [2.421, 4.288, 19.854], [4.318, 0.381, 20.841], [4.792, 4.804, 16.08], [4.998, 3.862, 23.05], [8.838, 9.108, 22.567], [2.398, 7.099, 20.561], [7.252, 9.354, 19.141], [0.864, 2.114, 22.762], [4.999, 7.36, 23.051], [4.873, 5.824, 18.804], [6.184, 7.585, 19.138], [7.04, 1.488, 19.86], [10.246, 5.611, 18.706], [6.864, 4.886, 14.12], [0.192, 0.258, 17.844], [5.633, 7.653, 17.037], [6.613, 9.619, 15.36], [9.508, 2.524, 18.633], [0.914, 10.314, 13.839], [8.982, 2.506, 15.855], [0.87, 4.392, 14.54], [6.582, 3.673, 18.098], [8.669, 4.557, 16.295], [5.136, 6.011, 12.954], [9.174, 0.482, 15.293], [3.644, 2.42, 16.424], [6.844, 0.169, 11.006], [1.93, 0.508, 16.215]]}, "structure_after_r2SCAN": {"cell_angstrom": [10.5, 10.5, 30.0], "elements": "Si Si O O Si O O Si O Si Si Si O O O O Si Si O O O O Si O O O O O Si O Si O O O O O Si O Si O Si O O O O O O O O O Si O Si Si Si Si O Si O O O O O Si Si O O O O O O Si O Hf O Hf O O O O O O O O O Hf O Hf Hf O O O O O O Hf Hf O Hf Hf O O O O O O Hf Hf O Hf Hf Hf O O Hf O Hf O O Hf O Hf O O Hf Hf O Hf O O O O O O Hf O O O O Hf O Hf O O Ba Ba O Ba O O Ag Ba Ba O O O Ba Ag O", "tags": "011000010001101000101101010110100101011010111000000101110001111011010101222121111121211212211212111121122221112122212222222212112221112211221111111111111111111", "positions_angstrom": [[4.136, 7.156, 6.615], [9.347, 7.59, 14.233], [8.077, 7.369, 15.229], [8.192, 3.64, 8.933], [0.783, 10.255, 6.267], [3.46, 0.611, 9.299], [5.888, 6.121, 8.833], [4.207, 7.112, 12.353], [10.328, 5.417, 8.212], [1.398, 2.364, 6.76], [1.23, 7.497, 6.186], [9.271, 2.46, 12.075], [9.092, 6.702, 12.852], [1.045, 3.868, 6.336], [3.569, 2.445, 10.881], [9.166, 0.664, 9.132], [3.33, 0.616, 7.691], [4.938, 7.411, 9.23], [10.53, 7.057, 15.183], [4.761, 0.127, 7.152], [5.892, 0.086, 12.796], [7.76, 2.547, 11.378], [5.347, 4.935, 7.811], [3.317, 10.442, 11.76], [4.253, 4.158, 8.72], [4.385, 8.49, 13.182], [7.31, 9.97, 7.368], [1.617, 6.62, 9.857], [9.48, 6.046, 11.428], [4.71, 5.647, 6.496], [7.457, 3.821, 10.412], [0.608, 2.029, 8.141], [0.932, 1.259, 5.631], [1.23, 0.809, 10.413], [3.703, 7.352, 8.174], [3.136, 4.824, 10.959], [5.804, 9.42, 7.436], [5.837, 3.922, 10.605], [2.196, 0.862, 14.508], [8.168, 1.87, 6.986], [0.035, 1.542, 9.596], [9.794, 10.191, 6.863], [2.203, 2.363, 13.955], [9.322, 9.094, 13.65], [2.561, 6.789, 12.412], [0.265, 6.257, 5.742], [1.03, 7.616, 7.815], [5.348, 8.243, 6.368], [2.071, 10.156, 7.285], [5.714, 8.797, 8.94], [7.937, 3.423, 7.36], [10.146, 2.678, 10.678], [8.584, 0.428, 7.61], [2.831, 1.006, 10.69], [4.214, 3.815, 10.313], [1.957, 5.882, 11.221], [6.418, 3.913, 7.183], [10.377, 4.962, 6.649], [2.784, 7.264, 5.758], [4.494, 7.418, 10.754], [3.734, 0.235, 14.281], [8.203, 5.104, 11.084], [9.401, 0.901, 12.531], [0.256, 6.779, 8.98], [4.382, 10.103, 12.937], [9.409, 3.512, 13.236], [2.973, 2.084, 7.062], [9.623, 7.076, 10.123], [0.846, 8.879, 5.416], [0.457, 5.349, 11.678], [8.918, 4.305, 6.405], [9.945, 10.589, 13.861], [3.829, 0.658, 24.355], [10.448, 7.655, 22.892], [6.315, 2.406, 22.592], [8.99, 5.903, 20.234], [6.312, 5.905, 22.599], [1.949, 9.541, 19.235], [4.842, 9.361, 18.776], [4.913, 4.139, 20.813], [5.088, 7.704, 20.728], [1.834, 2.166, 19.394], [1.063, 9.404, 22.599], [7.836, 4.35, 20.223], [1.061, 5.906, 22.605], [1.236, 7.674, 18.93], [1.583, 3.886, 16.879], [2.536, 2.406, 23.984], [9.245, 6.502, 16.894], [9.077, 4.154, 24.36], [9.038, 2.411, 22.396], [4.636, 2.349, 18.649], [9.799, 0.585, 20.6], [3.791, 2.413, 22.4], [7.781, 7.593, 20.512], [10.448, 4.156, 22.889], [3.562, 2.598, 20.25], [2.471, 7.088, 17.466], [4.342, 6.639, 16.86], [5.904, 0.682, 18.758], [6.313, 9.405, 22.596], [9.943, 8.558, 18.328], [10.335, 4.212, 20.741], [3.789, 9.404, 22.403], [3.826, 4.155, 24.358], [9.035, 5.905, 22.403], [2.534, 5.904, 23.988], [3.591, 9.275, 20.3], [7.825, 6.469, 18.279], [9.05, 9.2, 20.176], [2.534, 9.404, 23.987], [8.923, 2.545, 20.294], [9.077, 0.658, 24.35], [9.076, 7.655, 24.362], [7.783, 9.404, 23.984], [10.366, 7.644, 20.727], [10.451, 0.656, 22.883], [6.636, 4.154, 24.409], [3.786, 5.905, 22.402], [7.785, 2.406, 23.98], [3.826, 7.655, 24.357], [5.201, 0.656, 22.885], [6.638, 0.657, 24.41], [1.386, 4.154, 24.416], [3.941, 5.862, 20.34], [7.783, 5.904, 23.987], [6.198, 1.132, 16.898], [0.958, 3.888, 18.692], [1.388, 0.656, 24.41], [1.386, 7.658, 24.419], [6.635, 7.656, 24.412], [2.62, 4.566, 19.701], [4.531, 0.67, 20.669], [4.966, 5.039, 15.97], [5.198, 4.155, 22.884], [9.037, 9.402, 22.401], [2.581, 7.383, 20.397], [7.43, 9.635, 18.977], [1.063, 2.407, 22.596], [5.198, 7.653, 22.886], [5.043, 6.12, 18.643], [6.362, 7.866, 18.988], [7.251, 1.787, 19.648], [10.447, 5.872, 18.549], [6.981, 5.029, 14.101], [0.375, 0.53, 17.747], [5.797, 7.912, 16.874], [6.757, 9.796, 15.292], [9.716, 2.805, 18.476], [1.045, 10.445, 13.781], [9.08, 2.674, 15.822], [1.026, 4.534, 14.469], [6.706, 3.975, 18.027], [8.825, 4.767, 16.2], [5.103, 5.968, 12.92], [9.317, 0.642, 15.23], [3.858, 2.625, 16.245], [7.247, 0.111, 11.134], [2.08, 0.791, 16.091]]}, "run_times": ["melt and quench of 2 cells with the learned potential PET-MAD, 64 runs (159 atoms): 2,078 to 5,082 s each on 4 vCPUs (AMD EPYC, Intel Xeon).", "r²SCAN relaxation, 126 runs (159 atoms): 127 to 819 s each on 16 vCPUs (AMD EPYC, Intel Xeon).", "HSE06 single point, 4 runs (159 atoms): 568 to 1,014 s each on 16 vCPUs (AMD EPYC, Intel Xeon)."]}